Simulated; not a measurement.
{"formula": "FeAl2Cl8", "space_group": "C2/m", "property": "altermagnetism and spin splitting", "method": {"name": "r²SCAN+U+rVV10 (U = 2.5 eV on Fe)", "program": "dft", "known_error": "Its classing of a given order agreed with a second analysis for all 137 antiferromagnets in our tests, so it is as sure as the calculated order and structure."}, "notes": ["These values belong to the calculated collinear order, which may well not be the real one, and another order would have others.", "The remaining notes are on the crystal's structure and ground state.", "In our tests on five chlorides and bromides, the gap in r²SCAN with a U was up to 1.5 eV too narrow.", "r²SCAN+U+rVV10 can choose the wrong magnetic order, or give one to a crystal that really has none."], "caution": "The crystal's structure or ground state is in some doubt; see the notes after the results.", "structure": {"cell": {"a": 12.54, "b": 7.534, "c": 5.905, "beta": 93.97}, "sites": [["Fe", "2a", 0, 0, 0], ["Al", "4i", 0.1766, 0, 0.63], ["Cl", "4i", 0.167, 0, 0.2609], ["Cl", "4i", 0.3392, 0, 0.7374], ["Cl", "8j", 0.0874, 0.2209, 0.7595]], "relaxed_in": "r²SCAN+U+rVV10 (U = 2.5 eV on Fe)", "starting_structure": "a calculated one from the Alexandria database"}, "values": {"is_altermagnet": false, "largest_spin_moment_within_a_sphere_μB": 3.63}, "ground_state": {"method": "r²SCAN+U+rVV10", "program": "dft", "energy_above_hull_meV_per_atom": 27, "magnetic_order": "antiferromagnetic", "kind_of_order_is_decided_in_this_method": false}, "notes_on_the_results": {"notes": ["In the calculated order, spins are opposed in all of the Fe–Fe pairs at 5.91 Å and in all at 7.31 Å. The real crystal's pattern can be another.", "It isn't an altermagnet, since a translation takes one spin's atoms to the other's, which makes the two spins' bands the same at every k-point. None of the orders that were searched is one.", "The remaining notes are on the crystal's structure and ground state.", "The crystal's relaxation moved far from the starting structure.", "The magnetic order is undecided, since the lowest states are too close to rank with confidence.", "The gap depends on the order: in r²SCAN+U+rVV10 and on the same k-points, another state, with a net moment of 4.0 μB per formula unit, has a gap that is 0.09 eV narrower."]}}